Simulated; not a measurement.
{"formula": "HfNbSb", "space_group": "Pnma", "property": "optical response and colour of a metal", "method": {"name": "r²SCAN", "program": "dft", "known_error": "In our tests on 21 metals, its reflectance near 633 nm missed the measured one by 4 percentage points in the median, but by 19 to 28 in copper, TiN and AuAl₂, and in an earlier test by 38 in VN."}, "notes": ["The spectrum is that of independent particles, without local fields or spin–orbit coupling. The free electrons' damping isn't calculated, but taken as 0.1 eV. The transitions between bands are smeared by 0.1 eV, and their lifetimes, which would smooth peaks and dips, are left out.", "A reflectance is a flat surface's at normal incidence, and the colour is that of its mirror reflection in daylight. They and ε are means over polarisations. The film is free-standing and has that mean ε, and the sunlight is AM1.5G. The sphere is far smaller than the wavelength, and a value for a range is a mean over photon energy.", "The lowest plasmon is taken as the first energy at which ε₁ rises through zero with an ε₂ under 2, or under 5 if that zero is sharp. The strongest peak of energy loss can lie far higher. Over 8 eV ε₁ often grazes zero, so the plasmon can be many eV wide, and another zero could have counted. Its energy hasn't been tested against measurement."], "structure": {"cell": {"a": 7.328, "b": 3.764, "c": 8.945}, "sites": [["Hf", "4c", 0.0586, 0.25, 0.1667], ["Nb", "4c", 0.1285, 0.25, 0.5624], ["Sb", "4c", 0.2425, 0.25, 0.8612]], "relaxed_in": "r²SCAN", "starting_structure": "a calculated one from the Alexandria database"}, "values": {"unscreened_plasma_energy_of_free_electrons_eV": 3.15, "least_unscreened_plasma_energy_over_polarisations_eV": 2.73, "polarisation_of_plasmon_and_onset": "along a", "lowest_plasmon_eV": 18.82, "interband_onset_eV": null, "reflectance_percent": {"450 nm": 47, "550 nm": 52, "633 nm": 53, "650 nm": 53}, "permittivity_at_633_nm": {"ε1": 4.0, "ε2": 22}, "interband_ε2": {"0.5 eV": 64, "0.75 eV": 39, "1 eV": 30, "1.25 eV": 25, "1.5 eV": 24, "2 eV": 22, "3 eV": 14, "5 eV": 9.0}, "colour_CIELAB": {"L*": 77, "a*": 0, "b*": 4, "C*": 4}, "sunlight_absorbed_by_an_opaque_piece_percent": 45, "daylight_through_a_10_nm_film_percent": 22, "width_of_hyperbolic_range_eV": 0.0, "absorption_of_a_small_sphere_in_water_um2_per_um3": {"400 to 700 nm": 14, "700 to 1350 nm": 5.1}, "mean_interband_ε2_from_800_to_2500_nm": 34}, "ground_state": {"method": "r²SCAN", "program": "dft", "energy_above_hull_meV_per_atom": 0, "magnetic_order": "none"}, "notes_on_the_results": {"notes": ["The free electrons' plasma energy is 3.15 eV (3.4 along a, 2.7 along b and 3.3 along c). The plasmon is given for light polarised along a, where the crystal conducts best. That polarisation's ε₁ first rises through zero at 1.31 eV, but with an ε₂ of 23 that is too damped to count as a plasmon. The lowest zero that is sharp, or has little loss, is the plasmon at 18.82 eV.", "For light polarised along a, the ε₂ of the transitions between bands is already over 1 at 0.3 eV, the lowest energy that is looked at, so no onset is given. A clear window, in which it stays under 1 just above the plasmon, is looked for only where the plasmon lies under 5 eV.", "The absorption of a small sphere of it in water has no strong, clear peak between 0.5 and 5 eV, but rises to 49 μm² per μm³ by 5 eV. The sphere's plasmon needs ε₁ near −3.5 and a small ε₂.", "From 4.60 eV to 5.94 eV, ε₁ is negative for one polarisation and positive for another, and that is the widest of several such stretches. But to count as hyperbolic it has to be larger in size than ε₂ in both, and no such range is 0.05 eV wide. Within that stretch it comes nearest at 4.95 eV, where ε is −2.3 + 9.5i along a, 0.18 + 9.8i along b and 1.9 + 7.9i along c."]}, "run_times": {"this_property": ["r²SCAN single point with independent-particle optics (12 atoms, 240 k-points, 120-point k-mesh for the optics, 221 bands, k·p interpolation between the k-points): 3.6 min on 4 vCPUs (AMD EPYC)."]}}